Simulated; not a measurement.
{"formula": "La2Rh4PdSb3", "space_group": "P-4m2", "property": "orbital make-up of the electronic states", "method": {"name": "r²SCAN, with Löwdin's projections of the states", "program": "our DFT code", "known_error": "In our tests on 61 crystals, our DFT code and VASP agreed within 0.05 eV on a centre and 1 point on a share nine times in ten, but another choice of orbitals often changes a share by 10 to 60% of itself, and typically moves a centre by 0.1 eV, or by 0.3 for an early metal's d and 0.7 for a metal's p."}, "notes": ["Our DFT code projects the states on free atoms' orbitals, made orthogonal by Löwdin's method, and our own script averages over energy, so counts and shares are approximate.", "A shell's centre is the mean energy of the middle 80% of its filled states, over all its element's atoms, and its marks are the means around their 10% and 90% points. Its count includes its share of the bonds, so a formally empty shell has one too.", "Energies are from the Fermi level, and states are counted down to −12 eV, or −17 for La 5d, Sb 5s and Sb 5p. A shell may have gaps between its marks, so its centre is a mean and needn't be a level. Weight in a distant band can pull a mark far out, and the centre too.", "Densities of states are of both spins, and are converged to about 5%, except beside narrow peaks and in dips. Those at the Fermi level are averaged over about 0.1 eV, so beside a steep edge they take in its tail.", "The rest of the states lies in shells that aren't named, such as most elements' outer s, or in no orbital, as between the atoms. Most metals' empty p shells aren't projected on, so their neighbours' counts and shares take in part of that weight.", "The d shell of La is wide enough to take in part of the neighbours' states, so its weight in the filled states and at the Fermi level can be too high.", "The f shell of La is empty in the free atom, so its count is mixed in from other states, and its weight in the filled states and at the Fermi level depends much on the projection.", "These states are calculated without spin–orbit coupling, which would split Sb 5p."], "structure": {"cell": {"a": 4.325, "c": 11.203}, "sites": [["La", "2g", 0, 0.5, 0.2674], ["Rh", "1a", 0, 0, 0], ["Rh", "1b", 0.5, 0.5, 0], ["Rh", "2g", 0, 0.5, 0.642], ["Pd", "1c", 0.5, 0.5, 0.5], ["Sb", "1d", 0, 0, 0.5], ["Sb", "2g", 0, 0.5, 0.8687]], "relaxed_in": "r²SCAN", "starting_structure": "a calculated one from the Alexandria database"}, "values": {"filled_shells": {"La 5d": {"electrons_per_atom": 2.1, "centre_eV": -2.53, "lower_mark_eV": null, "upper_mark_eV": -0.3}, "La 4f": {"electrons_per_atom": 0.2, "centre_eV": -1.73, "lower_mark_eV": -4.3, "upper_mark_eV": -0.2}, "Rh 4d": {"electrons_per_atom": 8.5, "centre_eV": -2.52, "lower_mark_eV": -4.5, "upper_mark_eV": -1.0}, "Pd 4d": {"electrons_per_atom": 9.3, "centre_eV": -2.72, "lower_mark_eV": -4.2, "upper_mark_eV": -0.9}, "Sb 5s": {"electrons_per_atom": 1.5, "centre_eV": -10.24, "lower_mark_eV": -10.8, "upper_mark_eV": -6.1}, "Sb 5p": {"electrons_per_atom": 3.3, "centre_eV": -3.86, "lower_mark_eV": -5.3, "upper_mark_eV": -0.9}}, "states_at_the_fermi_level_per_eV_per_atom": 0.55, "mean_states_per_eV_per_atom_in_ranges_from_the_fermi_level": {"−1.5 to 0 eV": 0.92, "−0.3 to 0 eV": 0.72, "0 to 0.3 eV": 0.53, "0 to 1.5 eV": 0.53}, "shares_at_the_fermi_level_percent": {"Rh 4d": 36, "Sb 5p": 22, "La 5d": 20, "Pd 4d": 10, "La 4f": 3, "Sb 5s": 1, "the rest": 8}, "states_at_the_fermi_level_per_eV_per_atom_of_its_element": {"La 5d": 0.55, "La 4f": 0.079, "Rh 4d": 0.49, "Pd 4d": 0.53, "Sb 5s": 0.019, "Sb 5p": 0.41}}, "ground_state": {"method": "r²SCAN", "program": "our DFT code", "energy_above_hull_meV_per_atom": 19, "magnetic_order": "none"}, "notes_on_the_results": {"notes": ["Part of La 5d lies far down, among the s bands, which pull its lower mark down to −7.0 eV, so that isn't given as a value.", "Within 1.5 eV of the Fermi level the density of states, per eV and atom and averaged over about 0.1 eV, is highest (1.69) at −1.30 eV. It stays above half of that from −2.33 to −1.12 eV, which reaches beyond those 1.5 eV. Within 1.5 eV of the Fermi level it is lowest (0.34) at +1.25 eV."]}, "run_times": {"this_property": ["Our DFT code, r²SCAN single point with density of states (10 atoms, 256 k-points, 1,350-point k-mesh for the density of states): 37 s on 16 vCPUs (AMD EPYC)."]}}